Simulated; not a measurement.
{"formula": "Zr6WRh5", "space_group": "Immm", "property": "plasma frequency and Fermi velocity", "method": {"name": "r²SCAN", "program": "The DFT code and BoltzTraP2 26.3.1", "known_error": "In our tests on 28 metals, its plasma frequencies missed the measured ones by 13% in the median and were mostly too high, most of all in the magnets Fe and FeSn, at 1.7 and 2.6 times the measured."}, "notes": ["BoltzTraP2 interpolated the bands from 8410 irreducible k-points. The sums over the Fermi surface are at 300 K, without spin–orbit coupling. The plasma frequency is Drude's, unscreened. All electrons are taken to have one mean free path λ, which isn't calculated. Correlations that make electrons heavier are left out."], "values": {"plasma_frequency_eV": 4.05, "rms_fermi_velocity_1e5_m_per_s": 3.98, "resistivity_times_mean_free_path_1e-16_ohm_m2": 12.7, "lowest_plasma_frequency_eV": 3.64, "highest_plasma_frequency_eV": 4.63, "resistivity_times_mean_free_path_along_best_axis_1e-16_ohm_m2": 10.2, "resistivity_times_mean_free_path_along_worst_axis_1e-16_ohm_m2": 15.5}, "structure": {"cell": {"a": 4.643, "b": 6.618, "c": 13.889}, "sites": [["Zr", "4g", 0, 0.2499, 0], ["Zr", "8l", 0, 0.2501, 0.3339], ["W", "2b", 0, 0.5, 0.5], ["Rh", "2c", 0.5, 0.5, 0], ["Rh", "4i", 0, 0, 0.166], ["Rh", "4j", 0.5, 0, 0.3294]], "relaxed_in": "r²SCAN", "starting_structure": "a calculated one from the Alexandria database"}, "ground_state": {"method": "r²SCAN", "program": "dft", "energy_above_hull_meV_per_atom": 69, "magnetic_order": "none"}, "notes_on_the_results": {"notes": ["The plasma frequency is 4.63 eV along b, 3.83 along a and 3.64 along c, with a root mean square of 4.05. On their own k-mesh, these sums have 0.71 states per eV and atom at the Fermi level.", "The resistivity times λ is 10.2 × 10⁻¹⁶ Ω m² along b, 13.8 along a and 15.5 along c, with a harmonic mean of 12.7."]}, "run_times": {"this_property": ["r²SCAN single point with band energies, 22 runs (12 atoms, 192 k-points): from 9 s (bands at 66 k-points) to 41 s (bands at 935 k-points) on 16 vCPUs (AMD EPYC), summing to 11 min.", "BoltzTraP2, band interpolation and Boltzmann transport, 5 runs (12 atoms): from 3 s (8 bands, 66 irreducible k-points) to 51 s (9 bands, 2,800 irreducible k-points) on 4 vCPUs (AMD EPYC), summing to 74 s.", "BoltzTraP2, band interpolation and Boltzmann transport (12 atoms, 9 bands, 8,410 irreducible k-points): 3.4 min on 32 vCPUs (AMD EPYC).", "Together these used 4.8 vCPU-hours."]}}